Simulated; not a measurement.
{"formula": "La8NTe3S3", "space_group": "R-3m", "property": "orbital make-up of the electronic states", "method": {"name": "r²SCAN+rVV10, with Löwdin's projections of the states", "program": "our DFT code", "known_error": "In our tests on 61 crystals, our DFT code and VASP agreed within 0.05 eV on a centre and 1 point on a share nine times in ten, but another choice of orbitals often changes a share by 10 to 60% of itself, and typically moves a centre by 0.1 eV, or by 0.3 for an early metal's d and 0.7 for a metal's p."}, "notes": ["Our DFT code projects the states on free atoms' orbitals, made orthogonal by Löwdin's method, and our own script averages over energy, so counts and shares are approximate.", "A shell's centre is the mean energy of the middle 80% of its filled states, over all its element's atoms, and its marks are the means around their 10% and 90% points. Its count includes its share of the bonds, so a formally empty shell has one too.", "What a shell has below the lowest energy that is counted, as in the 2s bands of N, O and F, is left out, so its count can be short.", "Energies are from the Fermi level, and states are counted down to −12 eV, or −17 for Te 5s. A shell may have gaps between its marks, so its centre is a mean and needn't be a level. Weight in a distant band can pull a mark far out, and the centre too.", "Densities of states are of both spins, and are converged to about 5%, except beside narrow peaks and in dips. Those at the Fermi level are averaged over about 0.1 eV, so beside a steep edge they take in its tail.", "The rest of the states lies in shells that aren't named, such as most elements' outer s, or in no orbital, as between the atoms. Most metals' empty p shells aren't projected on, so their neighbours' counts and shares take in part of that weight.", "The d shell of La is wide enough to take in part of the neighbours' states, so its weight in the filled states and at the Fermi level can be too high.", "The f shell of La is empty in the free atom, so its count is mixed in from other states, and its weight in the filled states and at the Fermi level depends much on the projection.", "These states are calculated without spin–orbit coupling, which would split Te 5p."], "caution": "The crystal's structure or ground state is in some doubt; see the notes after the results.", "structure": {"cell": {"a": 8.444, "c": 21.967}, "sites": [["La", "6c", 0, 0, 0.2633], ["La", "18h", 0.1509, 0.8491, 0.0652], ["N", "3a", 0, 0, 0], ["Te", "9d", 0.5, 0, 0.5], ["S", "9e", 0.5, 0, 0]], "relaxed_in": "r²SCAN+rVV10", "starting_structure": "a calculated one from the Alexandria database"}, "values": {"filled_shells": {"La 5d": {"electrons_per_atom": 2.0, "centre_eV": -2.54, "lower_mark_eV": -5.1, "upper_mark_eV": -0.3}, "La 4f": {"electrons_per_atom": 0.2, "centre_eV": -2.38, "lower_mark_eV": -4.8, "upper_mark_eV": -0.3}, "N 2p": {"electrons_per_atom": 3.9, "centre_eV": -3.28, "lower_mark_eV": -3.7, "upper_mark_eV": -3.1}, "Te 5s": {"electrons_per_atom": 1.6, "centre_eV": -11.96, "lower_mark_eV": -12.1, "upper_mark_eV": -11.9}, "Te 5p": {"electrons_per_atom": 4.4, "centre_eV": -3.65, "lower_mark_eV": -4.7, "upper_mark_eV": -2.8}, "S 3p": {"electrons_per_atom": 4.4, "centre_eV": -4.69, "lower_mark_eV": -5.2, "upper_mark_eV": -3.7}}, "states_at_the_fermi_level_per_eV_per_atom": 0.33, "mean_states_per_eV_per_atom_in_ranges_from_the_fermi_level": {"−1.5 to 0 eV": 0.4, "−0.3 to 0 eV": 0.36, "0 to 0.3 eV": 0.35, "0 to 1.5 eV": 1.05}, "shares_at_the_fermi_level_percent": {"La 5d": 72, "La 4f": 10, "S 3p": 1, "Te 5p": 1, "the rest": 16}, "states_at_the_fermi_level_per_eV_per_atom_of_its_element": {"La 5d": 0.45, "La 4f": 0.062, "N 2p": 0.013, "Te 5s": 0.004, "Te 5p": 0.018, "S 3p": 0.023}}, "ground_state": {"method": "r²SCAN+rVV10", "program": "our DFT code", "energy_above_hull_meV_per_atom": 78, "magnetic_order": "ferromagnetic", "kind_of_order_is_decided_in_this_method": false}, "notes_on_the_results": {"notes": ["Within 1.5 eV of the Fermi level the density of states, per eV and atom and averaged over about 0.1 eV, is highest (2.50) at the upper end of that range. Unaveraged, it is under 0.002, as in a gap or a very light band, from about −2.43 to −1.48 eV.", "The remaining notes are on the crystal's structure and ground state.", "The magnetic order is undecided, since a rougher run with opposed spins, which are slight within the atomic spheres, ended near or below parallel spins and wasn't followed up. DFT often gives a metal weak moments that the real one lacks, so this one's may not be real."]}, "run_times": {"this_property": ["Our DFT code, r²SCAN+rVV10 single point with density of states, 2 runs (15 atoms, 10×10×10 k-mesh for the density of states, spin-polarised): 75 s (5×5×5 k-mesh) and 2.6 min (8×8×8 k-mesh) on 16 vCPUs (AMD EPYC)."]}}